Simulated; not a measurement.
{"formula": "C16H30N2NiO10", "space_group": "P-1", "property": "effective masses", "method": {"name": "r²SCAN+rVV10 without spin–orbit coupling or phonons, as the bare bands' conductivity masses, averaged over each edge's carriers at 300 K", "program": "The DFT code and BoltzTraP2 26.3.1"}, "notes": ["A carrier's mass is the harmonic mean over directions.", "The distance to the next band is the least at one k-point, among the states within 0.1 eV of the edge.", "A density-of-states mass is that of one band with both spins which would hold as many carriers.", "The moments are held in their order, which a real crystal may have lost at 300 K. Another order, even of nearly the same energy, can halve or double a heavy mass.", "Values are capped at 50 mₑ. A heavier mass is only rough, and the interpolation's noise can make it far too light.", "Coordinates of k are in the reciprocal axes of the conventional cell.", "The remaining notes are on the crystal's structure and ground state.", "Without a U, the gap in r²SCAN+rVV10 of a compound with moments on an open d shell can be several times too narrow.", "r²SCAN+rVV10 can choose the wrong magnetic order, or give one to a crystal that really has none."], "caution": "Some of these results are doubtful; see the notes after them.", "structure": {"cell": {"a": 7.325, "b": 8.119, "c": 8.976, "alpha": 100.46, "beta": 113.4, "gamma": 95.77}, "sites": [["N", "2i", 0.2327, 0.9062, 0.165], ["H", "2i", 0.0732, 0.1243, 0.634], ["H", "2i", 0.1003, 0.2631, 0.8217], ["H", "2i", 0.1125, 0.6453, 0.0816], ["H", "2i", 0.1284, 0.9139, 0.7586], ["H", "2i", 0.1569, 0.3238, 0.2023], ["H", "2i", 0.2093, 0.7286, 0.9538], ["H", "2i", 0.2667, 0.8255, 0.3876], ["H", "2i", 0.2443, 0.0404, 0.3934], ["H", "2i", 0.4119, 0.2501, 0.3762], ["H", "2i", 0.3934, 0.6065, 0.3454], ["H", "2i", 0.4081, 0.5355, 0.0844], ["H", "2i", 0.4475, 0.0052, 0.0924], ["H", "2i", 0.4429, 0.2581, 0.8533], ["H", "2i", 0.5081, 0.2955, 0.2332], ["H", "2i", 0.4508, 0.9933, 0.6928], ["Ni", "1a", 0, 0, 0], ["C", "2i", 0.0377, 0.1338, 0.7421], ["C", "2i", 0.0655, 0.6281, 0.5542], ["C", "2i", 0.0716, 0.4971, 0.4209], ["C", "2i", 0.1889, 0.9106, 0.314], ["C", "2i", 0.2384, 0.7319, 0.0841], ["C", "2i", 0.3928, 0.2114, 0.247], ["C", "2i", 0.4184, 0.0279, 0.2038], ["C", "2i", 0.435, 0.6661, 0.1599], ["O", "2i", 0.1348, 0.0201, 0.8399], ["O", "2i", 0.1453, 0.7817, 0.6185], ["O", "2i", 0.1562, 0.4932, 0.3235], ["O", "2i", 0.1944, 0.2302, 0.1372], ["O", "2i", 0.5047, 0.6692, 0.332]], "relaxed_in": "r²SCAN+rVV10", "starting_structure": "a measured one from the Crystallography Open Database"}, "values": {"electron_mass_mₑ": "over 50", "electron_masses_by_direction_mₑ": {"at 10° from [011]": "over 50", "at 27° from the normal to the bc plane": "over 50", "at 15° from [110]": "over 50"}, "electron_density_of_states_mass_mₑ": 15, "effective_density_of_conduction_states_at_300_K_per_cm3": 1.4e+21, "conduction_bottom_at": "zone-boundary point k = (0, 0.5, −0.5)", "distance_to_the_next_conduction_band_of_its_spin_eV": 0.23, "distance_to_the_conduction_bottom_of_the_other_spin_eV": 0.49, "hole_mass_mₑ": 7.4, "hole_masses_by_direction_mₑ": {"at 21° from [11−1]": 5.9, "at 17° from [011]": 7.1, "at 14° from [101]": 10}, "hole_density_of_states_mass_mₑ": 5.1, "effective_density_of_valence_states_at_300_K_per_cm3": 2.9e+20, "valence_top_at": "near k = (−0.38, 0.38, 0.46)", "distance_to_the_next_valence_band_of_its_spin_eV": 0.08, "distance_to_the_valence_top_of_the_other_spin_eV": 0.16}, "ground_state": {"method": "r²SCAN+rVV10", "program": "dft", "energy_above_hull_meV_per_atom": 196, "magnetic_order": "ferromagnetic", "kind_of_order_is_decided_in_this_method": false}, "notes_on_the_results": {"notes": ["Electrons, whose edge lies at the zone-boundary point k = (0, 0.5, −0.5): 170 mₑ at 10° from [011], 450 at 27° from the normal to the bc plane and 650 at 15° from [110], with a harmonic mean of 310. Their density-of-states mass, that of one band with both spins which would hold as many carriers as all their valleys do, is 14.9 mₑ. At the edge's own wavevector, the next band of its spin lies 0.26 eV higher. Among the states within 0.1 eV of the edge, that vertical distance falls to about 0.23 eV. The other spin's edge lies about 0.49 eV higher.", "HSE06 puts the conduction bottom at Γ, so the electrons' masses may differ from these.", "HSE06 puts the valence top near k = (−0.33, 0.33, 0.17), so the holes' masses may differ from these.", "The remaining notes are on the crystal's structure and ground state.", "Its volume ends 7% smaller than in the measured structure from which it began. The calculation leaves out thermal and zero-point expansion.", "The magnetic order is undecided, since the lowest states are too close to rank with confidence. The spins lie 7.3 Å or more apart and hardly couple, so they would be paramagnetic at all but the lowest temperatures."], "on_the_method": {"known_error": "We have no test on magnets or on crystals of molecules or on bands as narrow as its electrons' and holes', whose masses depend strongly on the functional, and whose real carriers often hop as small polarons."}}, "run_times": {"this_property": ["r²SCAN+rVV10 single point with band energies, 5 runs (59 atoms, 96 k-points, spin-polarised): from 40 s (bands at 1 k-point) to 2.1 min (bands at 320 k-points) on 16 vCPUs, summing to 6.5 min.", "BoltzTraP2, band interpolation and Boltzmann transport (59 atoms, 7 bands, 326 irreducible k-points): 3 s on 4 vCPUs (AMD EPYC).", "Together these used 1.7 vCPU-hours."]}}